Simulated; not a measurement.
{"formula": "HgGa2SnCl8", "space_group": "R-3m", "property": "Bader charges", "method": {"name": "r²SCAN+rVV10, with Bader's analysis of the density", "program": "our DFT code", "known_error": "In our tests on over 100 crystals, our DFT code's and VASP's mean charges of an element differed by 0.01 e in the median, and by about 0.3 e at most, in perchlorates, where our DFT code's match a calculation with all the electrons."}, "notes": ["A Bader charge is not an oxidation state: in a salt it's usually smaller, and in an alloy it also counts how the atoms share the space.", "Our own script averages the atoms' charges, and gives any maximum of the density on a bond between two like atoms of a non-metal or metalloid to those atoms.", "The values leave out spin–orbit coupling.", "The remaining notes are on the crystal's structure and ground state.", "The gap of a halide in r²SCAN+rVV10 is typically 25 to 35% too narrow, by our tests."], "caution": "The crystal's structure or ground state is in some doubt; see the notes after the results.", "structure": {"cell": {"a": 6.934, "c": 24.441}, "sites": [["Hg", "3a", 0, 0, 0], ["Ga", "6c", 0, 0, 0.2247], ["Sn", "3b", 0, 0, 0.5], ["Cl", "6c", 0, 0, 0.1368], ["Cl", "18h", 0.1623, 0.8377, 0.4106]], "relaxed_in": "r²SCAN+rVV10", "starting_structure": "a calculated one from the Alexandria database"}, "values": {"mean_charges_e": {"Hg": 0.05, "Ga": 1.65, "Sn": 1.39, "Cl": -0.59}, "mean_basin_volumes_Å3": {"Hg": 43.0, "Ga": 10.7, "Sn": 24.3, "Cl": 30.8}}, "ground_state": {"method": "r²SCAN+rVV10", "program": "our DFT code", "energy_above_hull_meV_per_atom": 50, "magnetic_order": "none"}, "notes_on_the_results": {"notes": ["The remaining notes are on the crystal's structure and ground state.", "The crystal's relaxation began in space group C2/m with 12 atoms in the primitive cell, and ended within 0.03 Å of the higher symmetry of space group R-3m.", "The crystal's strongest bonds, judged by their lengths, formed layers before its relaxation, and now form a three-dimensional network."]}, "run_times": {"this_property": ["Our DFT code, r²SCAN+rVV10 single point with Bader charges (12 atoms, 108 k-points): 14 s on 16 vCPUs (Intel Xeon)."]}}